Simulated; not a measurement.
{"formula": "Tl2MnF6", "space_group": "Fm-3m", "property": "electric field gradients and quadrupole couplings", "method": {"name": "r²SCAN+U (U = 1.7 eV on Mn)", "program": "dft", "known_error": "In our tests on 74 crystals, none a known magnet or with a U, 83 quadrupole couplings lay typically 10% from the measured ones, but small ones can be far off, and in four salts with nearly degenerate d orbitals Fe's Mössbauer splittings were mostly 1.6 to 3 times too large."}, "notes": ["The gradients are for atoms at rest. Vzz is the tensor's principal value of largest size.", "Spin–orbit coupling is left out, which can move the gradients at and beside Tl. In our tests it moved some heavy elements' by next to nothing, and Bi's in Bi₂Se₃ by over half.", "The gradients are those of the magnetic state, whose order, uneven filling of the orbitals or slight distortion can give a site a gradient or an asymmetry that the structure's symmetry forbids. Where it makes a site's atoms differ, the largest is given.", "The remaining notes are on the crystal's structure and ground state.", "In our tests on five chlorides and bromides, the gap in r²SCAN with a U was up to 1.5 eV too narrow. We have tested no fluoride, whose gap may be several eV too narrow.", "r²SCAN+U can choose the wrong magnetic order, or give one to a crystal that really has none."], "values": {"sites": {"Tl": {"Vzz_1e21_V_per_m2": 0.0}, "Mn": {"Vzz_1e21_V_per_m2": 0.0}, "F": {"Vzz_1e21_V_per_m2": 12.1, "asymmetry": 0.0, "Vzz_axis": "along ⟨100⟩ (towards a neighbouring Mn)"}}}, "structure": {"cell": {"a": 8.488}, "sites": [["Tl", "8c", 0.25, 0.25, 0.25], ["Mn", "4a", 0, 0, 0], ["F", "24e", 0.2137, 0, 0]], "relaxed_in": "r²SCAN+U (U = 1.7 eV on Mn)", "starting_structure": "a calculated one, made by putting other elements into a structure from the Materials Project or the Crystallography Open Database and relaxing it with the learned potential PET-OMat"}, "ground_state": {"method": "r²SCAN+U", "program": "dft", "energy_above_hull_meV_per_atom": 6, "magnetic_order": "antiferromagnetic"}, "notes_on_the_results": {"notes": ["Among the atoms of F, Vzz lies along 3 different directions.", "By Löwdin's projections, F's p orbital along the axis of Vzz holds 1.74 electrons, and the two across it 1.91 each on average. These counts move charge from anions to cations, so they compare only between sites with like neighbours, and to about 0.03 electron. In our tests an imbalance of under 0.2 electron followed the gradient poorly.", "The remaining notes are on the crystal's structure and ground state.", "The crystal lies 6 meV per atom above another structure of this formula, one from our own calculations in space group P-3m1."]}, "run_times": {"this_property": ["r²SCAN+U single point with electric field gradients (18 atoms, 108 k-points, spin-polarised): 39 s on 4 vCPUs (Intel Xeon).", "r²SCAN+U single point (18 atoms, 108 k-points, spin-polarised): 56 s on 4 vCPUs (Intel Xeon).", "Together these used 6.3 vCPU-minutes."]}}